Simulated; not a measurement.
{"material": "ZrBe2", "structure_type": "space group P6/mmm", "space_group": "P6/mmm (191)", "method": "Plane-wave PAW DFT, on a perfect, fully ordered crystal. r²SCAN, PBEsol and RPBE each relaxed it at 0 K within its space group, and searched its primitive cell for a lower electronic or magnetic state. Each keeps its own lattice. The main method is r²SCAN, whose lattice and moments any further method takes, with no such search. Spin–orbit coupling is left out unless it's named. The linearised Boltzmann equation was solved with harmonic phonons and their couplings from density-functional perturbation theory. It leaves out thermal expansion, anharmonicity, defects, and scattering by other electrons or by spins. A mean resistivity is that of the mean conductivity. A mean free path is the Fermi surface's ρλ over the resistivity, unless it's weighted by the current.", "lab_check": "This method missed its lab check. At room temperature the main method differed from the measured phonon-limited resistivities of 10 compounds by a factor of 1.6 on average (7 too low). Studies of one compound can differ by 70%. It differed from 16 less certain values, most of which include defects' resistance, by a factor of 1.9 on average (15 too low).", "conventional_cell_by_method": {"r²SCAN": {"a_A": 3.8155, "c_A": 3.2484}, "PBEsol": {"a_A": 3.7912, "c_A": 3.2123}, "RPBE": {"a_A": 3.8376, "c_A": 3.2674}}, "primitive_cell_in_r²SCAN": {"vectors_A": [[3.8155, 0.0, 0.0], [-1.9078, 3.3043, 0.0], [0.0, 0.0, 3.2484]], "fractional_sites": [["Zr", 0.0, 0.0, 0.0], ["Be", 0.3333, 0.6667, 0.5], ["Be", 0.6667, 0.3333, 0.5]]}, "doubts": ["Some of these results are doubtful; see the notes after them."], "no_result_at_295_K": {"r²SCAN": "Its harmonic phonons have imaginary modes, of up to 41i meV, beside which the resistivity has no converged value. With any such modes left out, the bulk's mean came to 34.6 µΩ cm at 295 K, which may be far off.", "PBEsol": "Its harmonic phonons have imaginary modes, of up to 43i meV, beside which the resistivity has no converged value. With any such modes left out, the bulk's mean came to 45.1 µΩ cm at 295 K, which may be far off.", "RPBE": "Its harmonic phonons have imaginary modes, of up to 41i meV, beside which the resistivity has no converged value. With any such modes left out, the bulk's mean came to 40.1 µΩ cm at 295 K, which may be far off.", "r²SCAN with spin–orbit coupling": "Its harmonic phonons have imaginary modes, of up to 41i meV, beside which the resistivity has no converged value. With any such modes left out, the bulk's mean came to 34.7 µΩ cm at 295 K, which may be far off."}, "no_result_at_373_K": {"r²SCAN": "Its harmonic phonons have imaginary modes, of up to 39i meV, beside which the resistivity has no converged value. With any such modes left out, the bulk's mean came to 45.8 µΩ cm at 373 K, which may be far off.", "PBEsol": "Its harmonic phonons have imaginary modes, of up to 41i meV, beside which the resistivity has no converged value. With any such modes left out, the bulk's mean came to 59.5 µΩ cm at 373 K, which may be far off.", "RPBE": "Its harmonic phonons have imaginary modes, of up to 39i meV, beside which the resistivity has no converged value. With any such modes left out, the bulk's mean came to 53 µΩ cm at 373 K, which may be far off.", "r²SCAN with spin–orbit coupling": "Its harmonic phonons have imaginary modes, of up to 39i meV, beside which the resistivity has no converged value. With any such modes left out, the bulk's mean came to 46 µΩ cm at 373 K, which may be far off."}, "no_result_at_673_K": {"r²SCAN": "Its harmonic phonons have imaginary modes, of up to 32i meV, beside which the resistivity has no converged value. With any such modes left out, the bulk's mean came to 88 µΩ cm at 673 K, which may be far off.", "PBEsol": "Its harmonic phonons have imaginary modes, of up to 34i meV, beside which the resistivity has no converged value. With any such modes left out, the bulk's mean came to 117 µΩ cm at 673 K, which may be far off.", "RPBE": "Its harmonic phonons have imaginary modes, of up to 32i meV, beside which the resistivity has no converged value. With any such modes left out, the bulk's mean came to 101 µΩ cm at 673 K, which may be far off.", "r²SCAN with spin–orbit coupling": "Its harmonic phonons have imaginary modes, of up to 32i meV, beside which the resistivity has no converged value. With any such modes left out, the bulk's mean came to 88.3 µΩ cm at 673 K, which may be far off."}, "notes_on_the_results": {"doubts": ["Its lattice has imaginary harmonic phonons at 295 K in r²SCAN, PBEsol, RPBE and r²SCAN with spin–orbit coupling, of up to 43i meV. Whether the real crystal keeps this structure wasn't calculated."]}, "run_times": ["r²SCAN relaxation of the crystal, with a search for lower electronic states, in the DFT code (3 atoms): 19 s on 32 vCPUs (AMD EPYC).", "PBEsol relaxation of the crystal, with a search for lower electronic states, in the DFT code (3 atoms): 21 s on 32 vCPUs (Intel Xeon).", "RPBE relaxation of the crystal, with a search for lower electronic states, in the DFT code (3 atoms): 20 s on 32 vCPUs (Intel Xeon).", "r²SCAN phonons and phonon-limited resistivity, in the DFT code, 2 runs (3 atoms): 43 to 109 s each on one H100.", "PBEsol phonons and phonon-limited resistivity, in the DFT code, 2 runs (3 atoms): 31 to 61 s each on one H100.", "RPBE phonons and phonon-limited resistivity, in the DFT code, 2 runs (3 atoms): 31 to 41 s each on one H100.", "r²SCAN with spin–orbit coupling phonons and phonon-limited resistivity, in the DFT code, 2 runs (3 atoms): 71 to 86 s each on one H100.", "r²SCAN phonons and phonon-limited resistivity, in the DFT code (3 atoms): 157 s on 32 vCPUs (AMD EPYC)."]}